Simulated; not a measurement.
{"formula": "La7Ni3", "space_group": "P6_3mc", "property": "electron–phonon coupling and superconductivity", "method": {"name": "Harmonic phonons and their coupling to the electrons by linear response in r²SCAN, without spin–orbit coupling, and then the isotropic Eliashberg equations, with an assumed μ* of 0.13, the conventional value (arXiv:cond-mat/9604124), which we take at the phonons' root mean square energy", "program": "dft", "known_error": "In our tests on 39 superconductors it gave 0.3 to 5.5 times the measured transition temperature, and typically 1.3 times, on 20 its λ was typically 1.5 times the value inferred from experiment, and a few metals that hardly superconduct, or don't, got transitions of up to 12 K."}, "notes": ["The mesh of phonons stands for a supercell 13 Å wide. The electrons' smearing of 0.4 eV, with which the phonons were calculated, can hide a weak charge-density wave. For the sums over the Fermi surface, the phonons and their coupling were interpolated onto a much denser mesh.", "In our test, V and two compounds of Ni got three to five times their measured transitions, and other crystals that are rich in V, Cr or Ni may too.", "Our own script gets the gap at 0 K, which is Δ and not 2Δ, from the isotropic transition by Mitrović's fit, the coherence length from that gap, and the penetration depth from λ and the plasma energy, as means over directions for a crystal without defects."], "caution": "Some of these results are doubtful; see the notes after them.", "values": {"electron_phonon_coupling_lambda": 1.17, "lambda_by_the_element_that_moves": {"La": 0.95, "Ni": 0.22}, "three_lowest_branches_share_of_lambda_percent": 18, "most_strongly_coupled_share_of_the_zone_that_gives_half_of_lambda_percent": 45, "superconducting_temperature_K": 5.6, "superconducting_temperature_at_other_mu_star_K": {"0.10": 6.6, "0.16": 4.7}, "superconducting_temperature_anisotropic_K": 5.6, "superconducting_temperature_by_mcmillans_formula_K": 5.5, "superconducting_temperature_by_allen_and_dynes_formula_K": 5.9, "superconducting_gap_meV": 0.97, "gap_spread_percent": 15, "london_penetration_depth_nm": 160, "coherence_length_nm": 19, "sommerfeld_coefficient_with_phonon_enhancement_mJ_per_K2_per_mol_of_formula_units": 46, "states_of_both_spins_at_fermi_level_per_eV_per_atom": 0.9, "plasma_energy_eV": 1.8, "root_mean_square_fermi_speed_1e6_m_per_s": 0.2, "coupling_weighted_logarithmic_mean_phonon_energy_meV": 6.2, "coupling_weighted_root_mean_square_phonon_energy_meV": 7.9, "lambda_times_mean_square_phonon_energy_meV2": 74, "phonon_energy_below_which_half_of_lambda_lies_meV": 6.6, "highest_phonon_energy_meV": 17}, "measured": ["The measured superconducting critical temperature is 2.3 K, by magnetisation, on a polycrystal (Arushi et al., arXiv:2012.05654, 2020).", "The measured Sommerfeld coefficient is 44 mJ/K² per mole of formula units (quoted by Maiwald et al., arXiv:2008.06104, 2020).", "A measured coefficient includes the enhancement of the electrons' mass by phonons and by spin fluctuations.", "Measured: Sommerfeld coefficient 4.4 mJ/(K² mol of atoms).", "Measured: superconducting temperature 2.4 K (single crystal, resistivity and specific heat)."], "structure": {"cell": {"a": 10.026, "c": 6.533}, "sites": [["La", "2b", "1/3", "2/3", 0], ["La", "6c", 0.1257, 0.8743, 0.2274], ["La", "6c", 0.4627, 0.5373, 0.546], ["Ni", "6c", 0.1873, 0.8127, 0.7703]], "relaxed_in": "r²SCAN", "starting_structure": "a measured one from the Crystallography Open Database"}, "ground_state": {"method": "r²SCAN", "program": "dft", "energy_above_hull_meV_per_atom": 0, "magnetic_order": "none"}, "notes_on_the_results": {"notes": ["The density of states is averaged over much less than 0.1 eV, and a mean over that range differs from it.", "The anisotropic transition temperature is from equations that let the gap vary over the Fermi surface, and follow the density of states away from the Fermi level. At a quarter of that temperature, the middle 90% of the states at the Fermi level have gaps of 0.90 to 1.04 meV, a spread of 15% of their mean.", "With an eighth of the points on the mesh for the Fermi surface, λ comes out within 1%, and the transition within 0.1 K. The density of states on the mesh for the Fermi surface is 6% above the converged one, so λ is probably about as much too high. The figure that is given for the states at the Fermi level is the converged one, and not the mesh's. The phonons' own mesh wasn't refined."]}, "run_times": {"this_property": ["r²SCAN single point (20 atoms, 36 k-points): 49 s on 4 vCPUs (AMD EPYC).", "r²SCAN single point (20 atoms, 200 k-points): 28 s on 16 vCPUs (AMD EPYC).", "r²SCAN relaxation (20 atoms, 96 k-points, 2 steps): 24 s on 16 vCPUs (AMD EPYC).", "r²SCAN DFPT electron–phonon coupling with its ground state, Boltzmann resistivity and Eliashberg equations (20 atoms, 6×6×6 k-mesh, 2×2×2 q-mesh, 14×14×14 fine k- and q-mesh): 35 min on 60 vCPUs (AMD EPYC).", "Together these used 36 vCPU-hours."]}}